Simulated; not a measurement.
{"material": "amorphous Bi₆₁Nb₃₉ oxide", "family": "optical oxide films and glasses", "design": {"base": "Bi", "second": "Nb", "second_percent": 39, "third": null, "third_percent": 0, "fourth": null, "fourth_percent": 0}, "nominal_atomic_percent": {"Bi": 21.11, "Nb": 13.49, "O": 65.4}, "method": "One cell of this glass, which learned potentials quenched from the melt and DFT then relaxed. One cell's values scatter about the glass's. Springs kept the hot anions from pairing. So fast a quench leaves more disorder than a real glass has, and the composition may really crystallise or unmix. VASP then calculated the cells in r²SCAN+rVV10 at one k-point, without spin. A cell counts as relaxed if no force is over 0.15 eV/Å. A learned potential proposes how the ions follow a strain or a field, and directions in which it slides are pinned. That can leave one cell's modulus a fifth too high. The moduli are Voigt's averages, an upper bound. Neighbours are counted within 1.32 times the cation's usual distance to its three nearest anions, and their means are over the cations. The mean bond length averages each kind of bond's median. The formation energy is from the elements' crystals and molecules, whose runs had their own cutoff and k-meshes, with no correction. The electrons' responses are plain r²SCAN's. The spectrum is of independent electrons on a finer mesh, with the empty bands raised by HSE06's shift. Tauc's line is fitted where α is 30,000 to 200,000 per cm, and no gap is given where it ends well below the cells' lowest transitions. The index is at 633 nm, from ε∞ in a finite field, with that spectrum's dispersion.", "check_against_measurements": {"summary": "Against measurements on dense films and bulk glasses of oxides and oxynitrides, this method's mean error, and its root-mean-square error in a change, were: density 1% low and 5% (45 cases); Young's modulus 18% low and 21% (29 cases); index 1% high and 3% (34 cases); dielectric constant κ 3% low and 37% (76 cases); Tauc gap 13% low and 23% (31 cases, and 1 with no value). Over amorphous materials of all sorts, they were 1% high and 2% for 50 bond lengths, and 1% high and 13% for 53 coordination numbers. No formation energy or thermal conductivity was compared.", "properties": {"density": {"bar": "met", "least_change_taken_as_resolved": "12%"}, "Young's modulus": {"bar": "missed, with an error in a change of 21% (23% among films), against a bar of 11% and 64% for predicting no change", "least_change_taken_as_resolved": "26%"}, "refractive index": {"bar": "missed, with an error in a change of 4.1% among films, against a bar of 3.5% and 19% for predicting no change", "least_change_taken_as_resolved": "7%"}, "dielectric constant κ": {"bar": "missed, with an error in a change of 37% (45% among films), against a bar of 15% and 90% for predicting no change", "least_change_taken_as_resolved": "57%"}, "Tauc gap": {"bar": "missed, with an error in a change of 23%, against a bar of 9% and 39% for predicting no change", "least_change_taken_as_resolved": "26%"}, "mean bond length": {"bar": "missed, with an error in a change of 2.7% among films, against a bar of 2% and 22% for predicting no change", "least_change_taken_as_resolved": "4%"}, "mean coordination number": {"bar": "missed, with an error in a change of 13% (15% among films), against a bar of 10% and 69% for predicting no change", "least_change_taken_as_resolved": "17%"}}}, "atoms_in_the_cell": {"Bi": 21, "Nb": 13, "O": 64}, "density_g_per_cm3": 7.12, "youngs_modulus_gpa": 58.955, "mean_coordination": 5.559, "mean_bond_length_angstrom": 2.183, "formation_energy_ev_per_atom": -2.063, "bulk_modulus_gpa": 50.173, "shear_modulus_gpa": 22.603, "failures": [], "structure_from_the_learned_potential": {"cubic_cell_side_angstrom": 11.697, "positions_angstrom": {"Bi": [[3.681, 0.93, 1.102], [2.864, 4.034, 6.474], [1.488, 10.545, 10.238], [4.353, 7.47, 6.933], [10.775, 0.082, 7.134], [10.837, 4.066, 8.474], [9.284, 7.717, 9.336], [5.961, 1.244, 4.454], [11.151, 4.595, 2.041], [2.493, 10.74, 6.39], [11.511, 1.864, 11.155], [0.044, 7.765, 0.363], [6.329, 3.354, 7.364], [6.979, 9.944, 7.915], [5.518, 4.164, 10.604], [0.262, 1.408, 3.977], [2.121, 7.409, 4.177], [8.951, 9.77, 4.469], [7.931, 7.614, 1.129], [9.032, 3.215, 4.776], [7.704, 6.707, 5.818]], "Nb": [[2.402, 5.311, 9.954], [6.537, 10.788, 1.436], [1.005, 10.076, 2.586], [3.025, 3.942, 2.734], [5.46, 9.645, 4.523], [10.941, 6.106, 5.798], [8.84, 4.734, 11.247], [3.477, 6.642, 1.083], [0.778, 8.078, 7.94], [5.019, 9.138, 10.75], [4.306, 0.792, 9.373], [6.315, 4.272, 2.607], [8.953, 10.567, 11.442]], "O": [[3.198, 9.347, 10.295], [7.51, 0.014, 11.579], [10.418, 0.002, 11.415], [8.392, 10.253, 1.747], [11.179, 5.41, 4.104], [10.247, 1.486, 5.31], [5.334, 9.537, 6.585], [6.891, 9.166, 11.649], [4.216, 8.127, 4.82], [4.856, 10.663, 0.423], [7.132, 5.555, 3.563], [1.83, 6.635, 8.701], [7.88, 3.742, 10.053], [2.19, 2.721, 1.667], [9.38, 5.594, 1.383], [9.537, 7.438, 5.156], [2.096, 5.551, 2.238], [0.895, 9.704, 0.498], [11.007, 1.95, 9.16], [3.079, 5.991, 5.875], [2.276, 3.579, 4.382], [0.176, 8.553, 9.727], [2.18, 11.456, 2.057], [7.512, 2.199, 6.117], [10.147, 3.337, 0.132], [4.739, 3.032, 2.921], [9.393, 10.358, 6.423], [0.821, 0.396, 5.878], [2.853, 0.125, 8.344], [0.991, 4.131, 9.809], [11.311, 11.179, 3.157], [8.845, 9.957, 9.642], [7.85, 6.466, 11.044], [9.623, 8.606, 0.173], [10.791, 7.155, 7.761], [0.332, 4.76, 6.76], [2.074, 6.727, 11.404], [4.597, 5.42, 2.25], [5.152, 1.707, 7.947], [6.848, 4.284, 0.805], [0.638, 10.013, 7.525], [4.821, 7.43, 11.651], [10.46, 2.859, 3.008], [3.592, 4.79, 11.493], [7.059, 11.058, 4.695], [4.885, 2.169, 10.693], [4.392, 11.148, 4.479], [9.357, 5.149, 6.508], [3.778, 4.72, 8.82], [4.939, 3.742, 5.892], [7.326, 2.81, 3.395], [0.222, 8.28, 2.509], [2.66, 8.613, 7.262], [6.032, 0.606, 2.341], [3.026, 8.088, 2.055], [0.607, 7.506, 5.913], [10.148, 5.5, 10.107], [2.819, 0.573, 10.878], [7.888, 7.941, 7.657], [1.803, 9.618, 4.241], [7.202, 8.565, 4.858], [5.754, 8.577, 9.151], [5.389, 11.05, 9.571], [5.893, 9.419, 2.662]]}}, "structure_relaxed_by_dft": {"cubic_cell_side_angstrom": 11.558, "positions_angstrom": {"Bi": [[3.546, 0.891, 1.128], [2.743, 3.839, 6.484], [1.22, 10.315, 10.207], [4.424, 7.363, 6.87], [10.674, 0.117, 7.07], [10.573, 4.027, 8.434], [9.187, 7.672, 9.238], [5.814, 1.291, 4.45], [11.018, 4.468, 1.99], [2.587, 10.623, 6.231], [0.019, 1.951, 10.969], [11.503, 7.506, 0.402], [6.381, 3.514, 7.211], [6.974, 9.907, 7.694], [5.48, 3.923, 10.427], [0.28, 1.325, 3.861], [2.196, 7.227, 4.196], [8.88, 9.656, 4.338], [7.683, 7.68, 1.084], [8.95, 3.173, 4.679], [7.58, 6.612, 5.681]], "Nb": [[2.375, 5.21, 9.9], [6.471, 10.81, 1.259], [0.901, 9.841, 2.657], [2.945, 3.892, 2.734], [5.414, 9.517, 4.305], [10.799, 5.982, 5.764], [8.709, 4.757, 11.128], [3.472, 6.627, 1.087], [0.817, 7.959, 7.829], [4.887, 9.107, 10.482], [4.228, 0.907, 9.349], [6.236, 4.199, 2.551], [8.957, 10.516, 11.254]], "O": [[3.06, 9.215, 10.092], [7.528, 0.176, 11.41], [10.492, 11.543, 11.302], [8.268, 10.12, 1.689], [11.022, 5.155, 4.13], [10.179, 1.503, 5.299], [5.31, 9.415, 6.411], [6.82, 9.19, 11.332], [4.308, 7.915, 4.694], [4.762, 10.642, 0.31], [7.106, 5.393, 3.584], [1.86, 6.566, 8.661], [7.896, 3.76, 9.804], [2.07, 2.761, 1.594], [9.268, 5.549, 1.4], [9.462, 7.297, 5.066], [2.06, 5.531, 2.304], [0.828, 9.437, 0.574], [10.996, 1.873, 8.957], [3.147, 5.774, 5.805], [2.152, 3.417, 4.334], [0.097, 8.382, 9.678], [1.857, 11.337, 2.027], [7.445, 2.12, 6.08], [10.086, 3.349, 0.049], [4.656, 2.974, 2.902], [9.201, 10.252, 6.346], [0.876, 0.368, 5.789], [3.093, 0.755, 7.925], [0.947, 4.03, 9.866], [11.04, 10.896, 3.292], [8.874, 10.013, 9.446], [7.689, 6.422, 10.876], [9.479, 8.54, 0.099], [10.659, 7.057, 7.678], [0.316, 4.642, 6.799], [2.026, 6.665, 11.326], [4.561, 5.383, 2.27], [5.49, 2.193, 8.597], [6.838, 4.195, 0.775], [0.707, 9.895, 7.582], [4.793, 7.46, 11.554], [10.265, 2.699, 2.881], [3.617, 4.802, 11.377], [6.934, 10.886, 4.614], [4.656, 2.095, 11.015], [4.215, 10.956, 4.378], [9.216, 5.009, 6.49], [3.687, 4.554, 8.719], [4.79, 3.295, 5.875], [7.201, 2.701, 3.349], [0.13, 8.064, 2.577], [2.673, 8.45, 7.075], [5.89, 0.632, 2.292], [2.97, 8.053, 2.085], [0.626, 7.36, 5.876], [10.073, 5.601, 10.058], [2.696, 0.563, 10.674], [7.786, 7.904, 7.482], [1.805, 9.485, 4.302], [7.123, 8.367, 4.572], [5.606, 8.461, 8.923], [5.234, 10.934, 9.316], [5.797, 9.34, 2.451]]}}, "run_times": ["melt and quench on the learned potential PET-MAD-S 1.6 (with VASP's single points, to correct its pressure), 6 runs (98 to 104 atoms): 6,597 to 9,276 s each on 4 vCPUs (AMD EPYC).", "r²SCAN+rVV10 relaxation in VASP, 6 runs (98 to 104 atoms): 913 to 5,728 s each on 16 vCPUs (AMD EPYC, Intel Xeon).", "r²SCAN response to a field in VASP, 4 runs (98 to 99 atoms): 2,999 to 11,241 s each on 16 vCPUs (AMD EPYC).", "r²SCAN response to a field in VASP (again, by damped steps, as the Born charges had missed their sum rule), 2 runs (98 atoms): 3,598 to 3,612 s each on 16 vCPUs (AMD EPYC, Intel Xeon).", "r²SCAN+rVV10 force constants in VASP, 3 runs (98 to 99 atoms): 681 to 1,165 s each on 16 vCPUs (AMD EPYC, Intel Xeon).", "r²SCAN+rVV10 elastic constants in VASP, 5 runs (98 to 104 atoms): 1,013 to 2,082 s each on 16 vCPUs (AMD EPYC, Intel Xeon).", "HSE06 levels in VASP, 4 runs (98 to 99 atoms): 376 to 487 s each on 16 vCPUs (AMD EPYC, Intel Xeon).", "r²SCAN optical spectrum in VASP, 4 runs (98 to 99 atoms): 723 to 1,284 s each on 16 vCPUs (AMD EPYC, Intel Xeon).", "r²SCAN+rVV10 elastic constants in VASP, with no result: 1,621 s on 16 vCPUs (AMD EPYC).", "r²SCAN response to a field in VASP (again, by damped steps, as the Born charges had missed their sum rule), with no result: 8,446 s on 16 vCPUs (AMD EPYC)."]}